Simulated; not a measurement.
{"formula": "Na2(O2)Cl", "space_group": "C2/m", "property": "Bader charges", "method": {"name": "r²SCAN, with Bader's analysis of the density", "program": "our DFT code", "known_error": "In our tests on over 100 crystals, our DFT code's and VASP's mean charges of an element differed by 0.01 e in the median, and by about 0.3 e at most, in perchlorates, where our DFT code's match a calculation with all the electrons."}, "notes": ["A Bader charge is not an oxidation state: in a salt it's usually smaller, and in an alloy it also counts how the atoms share the space.", "Our own script averages the atoms' charges, and gives any maximum of the density on a bond between two like atoms of a non-metal or metalloid to those atoms.", "The remaining notes are on the crystal's structure and ground state.", "Where the moments lie on non-metals, the gap in r²SCAN can be far narrower than a hybrid functional's.", "r²SCAN can choose the wrong magnetic order, or give one to a crystal that really has none."], "caution": "The crystal's structure or ground state is in some doubt; see the notes after the results.", "values": {"mean_charges_e": {"Na": 0.89, "Cl": -0.86, "O": -0.46}, "mean_basin_volumes_Å3": {"Na": 8.9, "Cl": 35.1, "O": 16.0}}, "structure": {"cell": {"a": 7.211, "b": 3.889, "c": 6.356, "beta": 108.13}, "sites": [["Na", "4i", 0.2516, 0, 0.7406], ["Cl", "2a", 0, 0, 0], ["O", "4i", 0.4039, 0, 0.4493]], "relaxed_in": "r²SCAN", "starting_structure": "a calculated one from the Alexandria database"}, "ground_state": {"method": "r²SCAN", "program": "our DFT code", "energy_above_hull_meV_per_atom": 7, "magnetic_order": "ferromagnetic", "kind_of_order_is_decided_in_this_method": false}, "notes_on_the_results": {"notes": ["The remaining notes are on the crystal's structure and ground state.", "The magnetic order is undecided, since the lowest states are too close to rank with confidence."]}, "run_times": {"this_property": ["Our DFT code, r²SCAN single point with Bader charges (5 atoms, 480 k-points, spin-polarised): 50 s on 4 vCPUs (Intel Xeon)."]}}